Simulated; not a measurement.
{"material": "amorphous SiO₂/largely crystalline HfO₂ with an oxide layer of 75% Ge and 25% Sr", "family": "dipole layers between amorphous silica and largely crystalline hafnia", "design": {"dopant": "Ge", "codopant": "Sr", "share": 25}, "added_cations_1e14_per_cm2": {"Ge": 5.44, "Sr": 1.81}, "method": "Learned potentials made this structure. NEP89 quenched the two films, and PET-MAD relaxed them, and then, with every mass set to 25 u, melted the middle of the stack at 5000 K, held it at 3200 K for 4.5 ps, cooled it to 1400 K in 9 ps and then to 100 K, and relaxed it. r²SCAN at 500 eV (PAW, Γ point, dipole correction) then relaxed it for up to 12 steps, towards 0.12 eV/Å. Atoms tagged 0 stayed where the potentials put them, and those tagged 2 moved as one body. The undoped stacks' and crystalline oxides' values were calculated beforehand in the DFT code, with the same PAW files. A threshold shift is the vacuum step of a blank, which is the same stack with a layer of HfO₂, less this stack's.", "check_against_measurements": "This method missed its check: for six elements, differences between mean shifts were 0.32 V off, where 0.25 was allowed and predicting no change gives 0.44. That supports a large change's direction, and not its size. The other quantities are unchecked. No measured shift was compared for Ge. Measured with Sr alone, in other stacks: the most negative of five caps of unknown dose (Kirsch et al., Applied Physics Letters, 2008), whose shifts were 0.25 to 0.6 V in size (Sivasubramani et al., VLSI Symposium 2007).", "limits": "There is no silicon channel, gate metal or fixed charge, and the layer was put at the interface by hand. The potentials have no explicit long-range electrostatics. PET-MAD's energies favour large dipoles more than r²SCAN's do, so it probably exaggerates differences between layers. The slab's free faces can set its gap. The melt's height is fixed by an assumed volume for each oxide, which the added thickness mostly repeats.", "note": "This is one small glass. Its step scatters from glass to glass by 0.6 to 1.2 V, depending on the layer, so only the mean of many is a prediction. A state's shares are as the DFT code divides it among the atoms, and another division would give other shares.", "zero_of_the_shifts": "The blank only adds HfO₂ to HfO₂, which should shift nothing, yet its vacuum step lies 0.26 ± 0.05 V from that of the stack with no layer, for an unknown cause. So the zero of these shifts is unsure by about that much, and those from the blank were mostly more negative than the measured ones.", "threshold_shift_of_all_cells_V": {"mean": -0.5, "standard_error": 0.07, "cells": 128, "mean_from_the_stack_with_no_layer": -0.235}, "r2SCAN": {"vacuum_step_hafnia_less_silica_eV": -2.281, "slab_gap_eV": 2.9, "highest_filled_state_shares": {"Si": 0.04, "O": 0.94, "Hf": 0.01, "Ge": 0.0, "Sr": 0.01}, "lowest_empty_state_shares": {"Si": 0.0, "O": 0.39, "Hf": 0.61, "Ge": 0.0, "Sr": 0.0}, "threshold_shift_V": 0.654, "largest_force_left_eV_per_angstrom": 0.114, "dopants": {"Ge": {"effective_coordination_number": 4.4, "oxygen_bond_angstrom": 1.795, "share_of_its_oxygens_on_Si": 0.4, "share_of_its_oxygens_on_Hf": 0.52}, "Sr": {"effective_coordination_number": 6.53, "oxygen_bond_angstrom": 2.555, "share_of_its_oxygens_on_Si": 0.4, "share_of_its_oxygens_on_Hf": 0.6}}, "Si_O_Si_bridges": 41, "oxygens_on_one_Si": 14, "O_O_bonds": 0}, "structure_from_the_learned_potentials": {"cell_angstrom": [10.5, 10.5, 29.0], "elements": "Si Si O O Si O O Si O Si Si Si O O O O Si Si O O O O Si O O O O O Si O Si O O O O O Si O Si O Si O O O O O O O O O Si O Si Si Si Si O Si O O O O O Si Si O O O O O O Si O O O O O O Hf O O O O O Hf O O Hf O Hf O O Hf O O O Hf Hf O Hf Hf O O Hf O O O O Hf Hf O Hf Hf Hf O O O O Hf O O O O O O O Hf O Hf Hf O O Hf O O O O Hf Hf Hf O Hf O O O Ge Ge Ge O Ge O O O Ge O O O O O O O Sr Ge O O Sr", "tags": "1001111011100101110100101010010110101001110001111110100011100001001110101122122121122222211111211212222112122221212111122211111121222121212111221111111111111111111111", "positions_angstrom": [[6.571, 2.598, 11.547], [10.06, 7.42, 6.349], [2.42, 7.739, 7.487], [3.781, 7.642, 9.61], [1.296, 2.744, 13.199], [0.605, 3.366, 9.54], [6.104, 6.211, 9.676], [6.4, 3.985, 6.895], [4.361, 6.464, 11.794], [4.286, 0.634, 11.248], [8.191, 9.786, 13.572], [7.18, 6.887, 6.042], [9.618, 8.591, 7.401], [2.812, 0.764, 10.558], [2.889, 2.609, 8.411], [0.692, 9.878, 10.386], [0.75, 3.731, 11.109], [7.238, 5.027, 9.536], [6.654, 5.325, 5.953], [0.426, 5.334, 11.148], [2.307, 5.9, 5.692], [6.117, 7.909, 5.312], [2.369, 0.546, 14.988], [0.992, 3.598, 6.885], [4.106, 4.726, 9.929], [8.722, 7.001, 5.483], [9.861, 7.763, 11.066], [6.251, 1.048, 8.459], [8.091, 9.01, 7.765], [5.005, 2.089, 11.437], [3.432, 8.661, 8.337], [5.332, 10.198, 10.388], [1.469, 7.378, 16.207], [0.709, 1.144, 8.333], [6.88, 3.893, 10.621], [4.889, 4.062, 7.465], [9.559, 6.181, 11.021], [2.571, 5.163, 8.166], [4.986, 8.916, 5.937], [3.91, 1.196, 14.927], [1.704, 0.25, 9.438], [9.389, 9.973, 12.47], [0.806, 8.001, 5.445], [0.138, 6.085, 7.11], [6.625, 2.439, 6.314], [4.192, 10.371, 12.689], [7.386, 1.338, 10.827], [10.379, 2.915, 12.268], [1.519, 1.18, 13.742], [8.68, 5.733, 9.758], [4.55, 6.3, 10.202], [2.778, 10.134, 8.33], [0.064, 9.099, 11.697], [1.266, 2.675, 8.22], [3.678, 4.028, 8.531], [6.469, 0.862, 6.834], [1.721, 0.948, 16.455], [4.271, 6.106, 13.353], [7.799, 8.198, 13.524], [7.447, 4.266, 8.094], [7.717, 10.283, 6.778], [4.834, 8.659, 7.543], [3.55, 8.438, 5.25], [6.741, 0.26, 9.784], [1.484, 5.181, 6.94], [7.299, 7.582, 7.528], [2.464, 9.422, 14.93], [7.759, 9.573, 9.278], [6.061, 4.236, 16.157], [5.354, 0.035, 5.909], [3.012, 6.86, 14.086], [2.321, 7.546, 5.872], [2.575, 7.845, 20.013], [4.45, 4.529, 13.737], [3.703, 4.4, 23.699], [6.148, 7.895, 23.746], [8.108, 0.91, 20.095], [6.468, 6.143, 21.934], [7.585, 0.895, 22.214], [0.514, 4.406, 16.69], [3.747, 6.14, 21.738], [8.288, 5.671, 15.015], [5.699, 6.319, 18.162], [9.002, 9.642, 21.737], [7.585, 4.394, 22.22], [8.956, 7.895, 23.695], [3.702, 0.896, 23.689], [2.336, 7.892, 22.216], [6.143, 0.89, 23.739], [1.4, 4.362, 18.474], [7.892, 2.668, 18.146], [10.411, 4.452, 19.927], [1.346, 8.165, 18.235], [10.362, 7.976, 19.935], [8.949, 0.897, 23.691], [0.573, 10.108, 18.64], [10.07, 6.061, 16.413], [10.25, 6.142, 23.323], [2.996, 5.657, 17.966], [2.336, 4.394, 22.22], [5.001, 9.64, 23.318], [6.467, 2.645, 21.932], [1.222, 9.643, 21.936], [6.651, 4.359, 18.083], [2.626, 0.831, 19.786], [6.147, 4.39, 23.75], [7.84, 7.945, 19.77], [8.995, 2.648, 21.738], [4.999, 6.141, 23.326], [2.333, 0.895, 22.218], [3.746, 2.651, 21.74], [9.333, 6.154, 19.61], [7.588, 7.892, 22.22], [4.077, 2.638, 19.602], [1.217, 6.142, 21.929], [10.377, 7.007, 14.452], [6.886, 0.234, 13.338], [8.277, 10.271, 17.89], [9.145, 2.857, 19.678], [8.954, 4.4, 23.696], [3.749, 9.64, 21.734], [1.216, 2.643, 21.929], [5.201, 0.904, 20.004], [2.7, 2.712, 18.08], [2.696, 4.35, 20.165], [9.746, 8.163, 17.225], [9.319, 9.596, 19.587], [5.754, 9.589, 18.364], [10.248, 9.642, 23.325], [4.047, 6.05, 19.6], [0.898, 7.89, 23.746], [0.892, 0.895, 23.747], [4.998, 2.643, 23.325], [5.214, 4.348, 19.639], [0.896, 4.391, 23.746], [7.855, 4.479, 20.08], [3.705, 7.894, 23.688], [4.035, 9.568, 19.614], [10.247, 2.643, 23.323], [6.63, 0.972, 18.551], [5.408, 2.46, 18.004], [6.466, 4.662, 14.314], [6.472, 9.641, 21.926], [8.995, 6.145, 21.737], [5.661, 6.566, 14.116], [8.4, 9.096, 16.572], [1.59, 1.133, 18.23], [5.215, 0.107, 14.101], [0.311, 2.256, 18.729], [1.576, 7.928, 14.404], [5.148, 7.845, 19.962], [7.115, 7.952, 16.899], [8.489, 5.566, 17.834], [8.76, 6.779, 13.736], [8.6, 5.82, 12.312], [2.154, 3.268, 11.818], [3.083, 9.161, 17.906], [1.162, 8.608, 12.783], [8.786, 9.957, 15.112], [6.848, 3.126, 13.064], [1.558, 3.708, 14.394], [4.405, 7.818, 16.099], [6.437, 7.9, 18.611], [0.48, 6.266, 18.352], [5.613, 9.65, 15.425], [3.385, 3.586, 15.766]]}, "structure_after_r2SCAN": {"cell_angstrom": [10.5, 10.5, 29.0], "elements": "Si Si O O Si O O Si O Si Si Si O O O O Si Si O O O O Si O O O O O Si O Si O O O O O Si O Si O Si O O O O O O O O O Si O Si Si Si Si O Si O O O O O Si Si O O O O O O Si O O O O O O Hf O O O O O Hf O O Hf O Hf O O Hf O O O Hf Hf O Hf Hf O O Hf O O O O Hf Hf O Hf Hf Hf O O O O Hf O O O O O O O Hf O Hf Hf O O Hf O O O O Hf Hf Hf O Hf O O O Ge Ge Ge O Ge O O O Ge O O O O O O O Sr Ge O O Sr", "tags": "1001111011100101110100101010010110101001110001111110100011100001001110101122122121122222211111211212222112122221212111122211111121222121212111221111111111111111111111", "positions_angstrom": [[6.583, 2.616, 11.489], [10.06, 7.42, 6.349], [2.42, 7.739, 7.487], [3.772, 7.65, 9.596], [1.381, 2.754, 13.167], [0.622, 3.361, 9.555], [6.109, 6.232, 9.633], [6.4, 3.985, 6.895], [4.377, 6.541, 11.738], [4.295, 0.658, 11.207], [8.192, 9.868, 13.369], [7.18, 6.887, 6.042], [9.618, 8.591, 7.401], [2.803, 0.775, 10.551], [2.889, 2.609, 8.411], [0.699, 9.841, 10.276], [0.787, 3.776, 11.108], [7.244, 5.056, 9.505], [6.654, 5.325, 5.953], [0.434, 5.372, 11.112], [2.307, 5.9, 5.692], [6.117, 7.909, 5.312], [2.388, 0.559, 14.843], [0.992, 3.598, 6.885], [4.114, 4.738, 9.921], [8.722, 7.001, 5.483], [9.834, 7.766, 11.074], [6.251, 1.048, 8.459], [8.091, 9.01, 7.765], [5.016, 2.116, 11.366], [3.432, 8.661, 8.337], [5.342, 10.2, 10.377], [1.305, 7.523, 16.04], [0.709, 1.144, 8.333], [6.893, 3.939, 10.606], [4.889, 4.062, 7.465], [9.555, 6.182, 10.953], [2.571, 5.163, 8.166], [4.986, 8.916, 5.937], [3.92, 1.244, 14.875], [1.715, 0.262, 9.407], [9.417, 10.061, 12.313], [0.806, 8.001, 5.445], [0.138, 6.085, 7.11], [6.625, 2.439, 6.314], [4.237, 10.427, 12.67], [7.408, 1.368, 10.771], [10.442, 2.985, 12.296], [1.572, 1.153, 13.565], [8.698, 5.759, 9.676], [4.558, 6.317, 10.158], [2.778, 10.134, 8.33], [0.071, 9.13, 11.597], [1.266, 2.675, 8.22], [3.678, 4.028, 8.531], [6.469, 0.862, 6.834], [1.604, 0.841, 16.26], [4.255, 6.164, 13.278], [7.725, 8.303, 13.213], [7.447, 4.266, 8.094], [7.717, 10.283, 6.778], [4.834, 8.659, 7.543], [3.55, 8.438, 5.25], [6.752, 0.258, 9.769], [1.484, 5.181, 6.94], [7.299, 7.582, 7.528], [2.58, 9.436, 14.752], [7.77, 9.568, 9.281], [6.151, 4.268, 15.943], [5.354, 0.035, 5.909], [2.955, 6.854, 14.004], [2.321, 7.546, 5.872], [2.451, 7.84, 19.748], [4.515, 4.584, 13.586], [3.564, 4.42, 23.426], [6.01, 7.914, 23.474], [7.956, 0.927, 19.821], [6.329, 6.162, 21.662], [7.446, 0.914, 21.942], [0.211, 4.475, 16.442], [3.608, 6.159, 21.466], [8.211, 5.891, 14.865], [5.538, 6.344, 17.902], [8.863, 9.662, 21.465], [7.447, 4.413, 21.948], [8.817, 7.915, 23.423], [3.563, 0.915, 23.417], [2.198, 7.911, 21.944], [6.004, 0.91, 23.467], [1.243, 4.361, 18.134], [7.759, 2.704, 17.898], [10.284, 4.456, 19.626], [1.217, 8.242, 18.038], [10.237, 8.021, 19.733], [8.811, 0.916, 23.418], [0.441, 10.164, 18.467], [9.928, 6.197, 16.21], [10.111, 6.162, 23.051], [2.914, 5.559, 17.648], [2.198, 4.414, 21.948], [4.863, 9.66, 23.046], [6.328, 2.664, 21.66], [1.083, 9.663, 21.664], [6.575, 4.434, 17.901], [2.496, 0.87, 19.559], [6.008, 4.409, 23.478], [7.705, 7.953, 19.549], [8.857, 2.668, 21.466], [4.86, 6.161, 23.054], [2.194, 0.914, 21.946], [3.608, 2.67, 21.467], [9.26, 6.196, 19.378], [7.449, 7.912, 21.948], [3.936, 2.694, 19.334], [1.079, 6.162, 21.657], [10.328, 7.096, 14.234], [6.91, 0.349, 13.207], [8.121, 10.37, 17.605], [9.025, 2.86, 19.408], [8.815, 4.42, 23.424], [3.611, 9.66, 21.461], [1.078, 2.663, 21.656], [5.066, 0.967, 19.713], [2.563, 2.708, 17.806], [2.539, 4.377, 19.883], [9.545, 8.261, 17.155], [9.152, 9.6, 19.296], [5.66, 9.598, 18.184], [10.11, 9.662, 23.053], [3.879, 6.058, 19.316], [0.76, 7.91, 23.474], [0.754, 0.914, 23.475], [4.86, 2.663, 23.053], [5.092, 4.39, 19.433], [0.758, 4.41, 23.474], [7.734, 4.49, 19.824], [3.567, 7.913, 23.416], [3.941, 9.604, 19.376], [10.109, 2.663, 23.051], [6.48, 1.033, 18.246], [5.254, 2.551, 17.725], [6.519, 4.761, 14.131], [6.334, 9.661, 21.654], [8.857, 6.164, 21.465], [5.608, 6.672, 14.063], [8.216, 9.154, 16.342], [1.468, 1.147, 17.998], [5.286, 0.255, 14.04], [0.179, 2.283, 18.44], [1.57, 7.992, 14.263], [5.01, 7.842, 19.735], [6.987, 7.958, 16.691], [8.351, 5.666, 17.64], [8.714, 6.925, 13.527], [8.551, 5.812, 12.216], [2.206, 3.346, 11.8], [2.974, 9.22, 17.695], [1.203, 8.691, 12.662], [8.818, 9.904, 14.899], [6.87, 3.128, 13.008], [1.718, 3.595, 14.433], [4.449, 8.0, 15.887], [6.309, 7.897, 18.403], [0.418, 6.315, 18.132], [5.789, 9.916, 15.428], [3.63, 3.624, 15.686]]}, "run_times": ["melt and quench of 2 cells with the learned potential PET-MAD, 64 runs (166 atoms): 2,012 to 7,295 s each on 4 vCPUs (AMD EPYC, Intel Xeon).", "r²SCAN relaxation, 128 runs (166 atoms): 103 to 1,021 s each on 16 vCPUs (AMD EPYC, Intel Xeon).", "HSE06 single point, 4 runs (166 atoms): 735 to 802 s each on 16 vCPUs (AMD EPYC, Intel Xeon)."]}